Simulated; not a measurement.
{"formula": "Ba2CoReO6", "space_group": "Fm-3m", "property": "relaxed structure and formation energy", "method": {"name": "r²SCAN+U (U = 2.3 eV on Co)", "program": "dft", "known_error": "On oxides and halides with a U in our tests, it missed measured formation enthalpies by 0.03 eV per atom and volumes by 1% on average. Its competing phases and elements may have used any of our builds. Put on one zero, their energies agreed within 0.13 meV per atom in nine of ten, but about one magnetic run in fifty ended in another state."}, "notes": ["A learned potential took the relaxation's first steps, and DFT finished it. No distortion of lower symmetry was looked for, except any that an order of spins or orbitals brings, so the crystal may be unstable against one.", "The values with spin–orbit coupling rest on a further run, with no atom moved and the spins started along c. All the others leave it out.", "The hull is built from a list of measured and predicted phases of these elements, in the same method. Most of those were relaxed by a learned potential and then loosely by DFT, which in a few left the potential's cell as it was.", "The energies of the metals with a U, and of O₂, F₂ and Cl₂, each have a shift that is fitted to measured formation enthalpies.", "The formation energy is relative to bcc Ba, Co's fitted energy, hcp Re and O₂'s fitted energy.", "Our list of phases has no other structure of this formula, so none was compared.", "The magnetic orders were compared without spin–orbit coupling, which is strong on Re, and can change which is lowest.", "r²SCAN+U can choose the wrong magnetic order, or give one to a crystal that really has none."], "caution": "Some of these results are doubtful; see the notes after them.", "structure": {"cell": {"a": 8.095}, "sites": [["Ba", "8c", 0.25, 0.25, 0.25], ["Co", "4a", 0, 0, 0], ["Re", "4b", 0.5, 0.5, 0.5], ["O", "24e", 0.2625, 0, 0]], "relaxed_in": "r²SCAN+U (U = 2.3 eV on Co)", "before_relaxation": {"source": "a calculated one from the Materials Project", "space_group": "Fm-3m", "cell": {"a": 8.194}, "sites": [["Ba", "8c", 0.25, 0.25, 0.25], ["Co", "4a", 0, 0, 0], ["Re", "4b", 0.5, 0.5, 0.5], ["O", "24e", 0.2625, 0, 0]]}}, "values": {"formation_energy_eV_per_atom": -2.43, "energy_above_hull_meV_per_atom": 12, "band_gap_eV": 0.13, "gap_is_direct": true, "least_direct_gap_eV": 0.13, "density_g_per_cm3": 7.71, "volume_Å3_per_atom": 13.26, "magnetic_order": "ferrimagnetic", "kind_of_order_is_decided_in_this_method": true, "net_moment_μB_per_formula_unit": 2.0, "formation_energy_with_spin_orbit_eV_per_atom": -2.426, "band_gap_with_spin_orbit_eV": 0.11, "dimensions_of_bonding": 3, "is_polar": false, "nearest_neighbours_Å": {"Re–O": 1.92, "Co–O": 2.13, "Ba–O": 2.86}, "neighbours": {"Ba": "12 O at 2.86 Å [BaO₁₂ cuboctahedron]", "Co": "6 O at 2.13 Å [CoO₆ octahedron]", "Re": "6 O at 1.92 Å [ReO₆ octahedron]", "O": "1 Re at 1.92 Å, 1 Co at 2.13 Å (Re–O–Co 180°) and 4 Ba at 2.86 Å"}, "shortest_distances_of_other_pairs_Å": {"Ba–Co": 3.51, "Ba–Re": 3.51}, "lowest_mixture_of_other_formulas": [{"formula": "Ba4CoRe2O12", "space_group": "R-3m", "share_of_atoms": 0.95, "formation_energy_eV_per_atom": -2.57, "structure_is_from": "the Materials Project"}, {"formula": "Co", "share_of_atoms": 0.05}], "energy_above_that_mixture_meV_per_atom": 12}, "measured": ["The measured magnetic order is antiferromagnetic (quoted by Park et al., Journal of Magnetics, 2007).", "A real order can be non-collinear, or repeat over a longer distance than any of the few arrangements that are calculated."], "notes_on_the_results": {"notes": ["Through its 12 O, Ba shares faces with 6 Ba, 4 Co and 4 Re, and corners with 12 Ba. Through its 6 O, Co shares faces with 8 Ba, and corners with 6 Re. Through its 6 O, Re shares faces with 8 Ba, and corners with 6 Co.", "The lowest calculated mixture of competing phases rests on the fitted energy of Co, with which that metal's compounds are usually off by 0.1 eV for each of its atoms, and seldom by over 0.3. Alloys and other metal-rich compounds of Co are left out in r²SCAN+U, and one of them might lower the mixture.", "Occupations of the d shells' natural orbitals, out of 1 for each spin, with U = 2.3 eV on Co: Co, majority 1.00, 0.99 × 4 and minority 0.98 × 2, 0.11, 0.10 × 2.", "The electrons with a U may settle in several states, and this is the lowest that a search found in this cell. The orbitals with a U have less symmetry than the starting structure, and the atoms were free to follow.", "The band gap is direct, at W. Both edges of the gap belong to the minority spin.", "Spin–orbit coupling changes the gap by at most a third, and on average narrows the direct gaps by under a third of the least one, so the bands are taken not to be inverted by it.", "The crystal has moments on Re, which has no U, and in our tests on such compounds so narrow a gap in r²SCAN+U was typically a seventh of HSE06's."]}, "run_times": {"relaxation_and_ground_state": ["r²SCAN+U single point, 3 runs (10 atoms, 4×4×4 k-mesh, spin-polarised): 14 to 30 s each on 4 vCPUs (AMD EPYC), summing to 58 s.", "r²SCAN+U search for the lowest filling of the orbitals, 3 runs (10 atoms, spin-polarised, light settings): from 9 s (3×3×3 k-mesh) to 87 s (16 k-points) on 4 vCPUs (AMD EPYC), summing to 2.2 min.", "r²SCAN+U single point, 16 runs (10 atoms): from 9 s (50 k-points, spin-polarised, light settings) to 20 s (400 k-points, spin-polarised) on 4 vCPUs (AMD EPYC), summing to 3.4 min.", "r²SCAN+U single point, 7 runs (spin-polarised, light settings): from 13 s (20 atoms, 108 k-points) to 40 s (40 atoms, 64 k-points) on 16 vCPUs (AMD EPYC), summing to 2.9 min.", "r²SCAN+U relaxation, 11 runs (spin-polarised): from 9 s (10 atoms, 5×5×5 k-mesh, 4 steps) to 2.6 min (40 atoms, 36 k-points, 7 steps) on 16 vCPUs, summing to 12 min.", "r²SCAN+U single point with band energies, 3 runs (10 atoms, 8×8×8 k-mesh, spin-polarised): from 9 s (bands at 19 k-points) to 21 s (bands at 111 k-points) on 16 vCPUs (AMD EPYC), summing to 43 s.", "r²SCAN+U single point with band energies (10 atoms, 108 k-points, bands at 17 k-points, spin-polarised): 18 s on 4 vCPUs (AMD EPYC).", "r²SCAN+U+SOC single point with band energies, 2 runs (10 atoms, 108 k-points): 51 s (bands at 17 k-points) and 3.6 min (with a search for the band edges over many further k-points) on 16 vCPUs (AMD EPYC).", "Together these used 5.7 vCPU-hours."]}}